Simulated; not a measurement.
{"fragment": "CH2OH", "formula": "CH3O", "face": "RuAl(100)", "about": "Part of a network of reactions for the thermal atomic layer deposition of RuAl on itself. The slab was cut from the crystal at rev-vdW-DF2's lattice (a = 2.993 Å), and is 8.8 Å thick, with its lowest 57% of atoms held and Al outermost. In rev-vdW-DF2 it had the lowest surface energy of 8 endings of 5 low-index faces that aren't polar, each in its smallest cell, at chemical potentials midway between those of the film's equilibria with its two neighbouring solids. In rev-vdW-DF2's tests of this slab with Cl, CO and an adatom, a finer k-mesh than the energies' moved an energy of adsorption by up to 0.02 eV (0.9%), a wider cell (where the site was the same) by 0.02 eV (0.9%), and more held layers by 0.02 eV (1.2%), where the percentages are of those energies' mean size.", "method": "Plane-wave PAW DFT. rev-vdW-DF2 made the structures and vibrations, from starts that learned potentials proposed, and r²SCAN+rVV10, optB88-vdW and RPBE are single points on those structures. optB88-vdW is close kin to rev-vdW-DF2, so their agreement shows little, and RPBE has no dispersion, so it binds large fragments too weakly. A star marks what is adsorbed. Each fragment is alone in its cell on a clean face, where a film that grows is crowded and rough. Energies are electronic, with no zero-point energy unless they say so. The slab is Al48Ru36, with its lowest 48 atoms held, in a cell of 1.07 nm² by 25 Å, with a dipole correction. Its k-mesh is 2×2 shifted for structures and 3×3 for energies, which are extrapolated from a Gaussian smearing of 0.2 eV. Each energy had a search for lower electronic states. rev-vdW-DF2's also tested for a magnet, and the other methods have spin only where it found one. Free molecules and solids were relaxed in rev-vdW-DF2 too, in cells and meshes of their own, and each method has one cutoff for them and the slab. Atoms count as bonded within 1.22 times the sum of their covalent radii plus 0.1 Å, and hollows of different stacking aren't told apart. Wavenumbers are with the slab held still, so by the reduced mass the stretch of a bond to one of its atoms is too low, by up to about half where that atom is much the lighter.", "search": "The learned potential PET-MAD relaxed 40 starts, which were made by docking it at random sites. It then tried 16 changes to the lowest. Another learned potential relaxed 96 more starts. DFT relaxed 2 of the proposed structures.", "known_errors": ["Against 9 binding energies of H, O and small molecules on Ru, Rh and Ir, derived from measurements, the mean absolute error was 0.33 eV (29% of the mean size) in rev-vdW-DF2, 0.49 (43%) in r²SCAN+rVV10, 0.33 (29%) in optB88-vdW and 0.29 (25%) in RPBE. In rev-vdW-DF2, all of them were too strong. RPBE's error is mostly that of NH₃ and two alkanes, which it binds too weakly or not at all. In rev-vdW-DF2, 7 differences between them of over 0.2 eV (0.61 on average) were 25% off, and 100% had the right sign. So rev-vdW-DF2 missed our pass mark (0.2 eV and 25%, with differences under 50% off and 85% right in sign). Trends between faces are barely tested. No measured case had a halogen, a precursor or a large ligand, or was on Mo or a compound.", "A random 75 early fragments were searched again, about three times as hard and from another seed. In rev-vdW-DF2 that found a state over 0.1 eV lower (3% of a mean formation energy) in 6 of them, by at most 0.8 eV. The larger ones among them had had about 50 to 65 starts on PET-MAD, where later ones have 112."], "formation_energy_eV": {"reaction": "CH4(g) + H2O(g) → CH2OH* + 1.5 H2(g)", "rev-vdW-DF2": 0.53, "r²SCAN+rVV10": 0.68, "optB88-vdW": 0.42, "RPBE": 1.12, "range": "0.70 eV, 102% of their mean size (0.26 eV without RPBE)", "signs": "agree"}, "in_rev-vdW-DF2": {"bonded": "C to 1 Al; O to 1 Al", "bonds_to_the_slab_Å": {"C1–Al(s)": [2.06], "O4–Al(s)": [1.97]}, "own_bonds_Å": {"C1–H2": 1.1, "C1–H3": 1.1, "C1–O4": 1.52, "O4–H5": 0.97}, "bader_charge_e": -0.91, "bader_charges_e": {"C1": -0.23, "H2": -0.02, "H3": -0.01, "O4": -1.21, "H5": 0.56}, "work_function_eV": {"clean": 3.36, "with_it": 3.06}, "largest_move_of_a_slab_atom_Å": 0.22, "poses_and_their_eV_above_it_on_the_structures_mesh": [["C to 1 Al; O to 1 Al", 0.0], ["C to 2 Al and 1 Ru; O to 1 Al", 1.39]], "structure_Å": "C1 0.00 0.00 2.14; H2 0.89 -0.38 2.67; H3 -0.54 0.69 2.82; O4 -0.93 -1.19 1.97; H5 -0.84 -1.82 2.71; Al(s) 0.39 0.65 0.22; Al(s) -1.22 -1.77 0.11"}, "run_times": ["a search for a fragment's poses with the learned potential PET-MAD (89 atoms): 168 s on 16 vCPUs (AMD EPYC).", "relaxations with a learned potential, and not DFT (89 atoms): 8 s on one shared H100.", "rev-vdW-DF2 relaxation of a slab, 3 runs (84 to 89 atoms): 28 to 81 s each on 16 vCPUs (AMD EPYC).", "rev-vdW-DF2 single point on a slab, with a search for lower electronic states, 3 runs (84 to 89 atoms): 19 to 283 s each on 16 vCPUs (AMD EPYC).", "r²SCAN+rVV10 single point on a slab, with a search for lower electronic states, 2 runs (84 to 89 atoms): 89 to 138 s each on 16 vCPUs (AMD EPYC).", "optB88-vdW single point on a slab, with a search for lower electronic states, 2 runs (84 to 89 atoms): 42 to 48 s each on 16 vCPUs (AMD EPYC).", "RPBE single point on a slab, with a search for lower electronic states, 2 runs (84 to 89 atoms): 21 to 45 s each on 16 vCPUs (AMD EPYC).", "rev-vdW-DF2 force constants of an adsorbate by finite differences in the DFT code (89 atoms): 699 s on 16 vCPUs (AMD EPYC)."]}